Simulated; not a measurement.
{"title": "CH₃Cl breaking its C–Cl bond, on bare α-Al₂O₃(0001)", "sort": "an etchant's dissociation", "process": "chemical etching, by neutral molecules or atoms in a vacuum, with no ions, light or solvent", "equation": "the surface + CH₃Cl(g) → CH₃ (on 1 O) + Cl (on 1 Al), with the surface's O83–Al139 and O98–Al139 formed", "notation": "A star marks an atom that is bound to the rest of the solid, a dot a dangling bond, and (g) one molecule or atom in the gas.", "surface": "bare α-Al₂O₃(0001).", "molecules": ["CH₃Cl, chloromethane"], "series": [{"series": "A molecule breaks one of its bonds on a bare surface (the surface: bare α-Al₂O₃(0001))", "what_changes": "the etchant", "here": "CH₃Cl"}, {"series": "A molecule breaks one of its bonds on a bare surface (the etchant: CH₃Cl)", "what_changes": "the surface and its site", "here": "bare α-Al₂O₃(0001)"}], "method": {"slab": "The slab was cut from the bulk crystal, with 4 Al–O₃–Al layers, of which the lowest is held. Its back is bare and relaxed. For this record DFT relaxed all but the 35 held atoms of the slab's 140 (Al₅₆O₈₄), in a periodic cell of 12.58 by 12.58 Å at 120° (1.37 nm²) that is 22.5 Å high.", "dft": "Plane-wave PAW DFT, with a cutoff of 540 eV (around which the plane waves fade out), the Γ point alone, Gaussian smearing of 0.01 eV and a dipole correction. Each gas is one molecule in a box, at the same cutoff. Structures were converged on r²SCAN+rVV10's own forces, to 0.03 eV/Å unless a doubt says otherwise, by our optimiser, in which a learned potential only chooses the next point. Each energy is then a single point with a search for lower electronic states, magnetic ones included. The values in HSE06-D3(BJ), rev-vdW-DF2, RPBE and ωB97M-V are such single points on r²SCAN+rVV10's structures, and not those methods' own minima or saddles. RPBE has no dispersion term, so can put a state that dispersion binds, as it does a large adsorbed molecule, far too high.", "search": "Paths were searched with the potential PET-MAD (PET-MAD-S 1.6, learned from r²SCAN without spin), with D3(BJ) added. From 2 choices of reacting atoms it relaxed 96 poses with the bonds half made, tried to climb from 2 of them to saddles, and drove the bonds from 10 other starts, and found 12 paths, repeats included. 6 of the lowest paths were then tried in DFT. The record gives one that runs downhill from the gas if there is one, and otherwise the lowest, preferring those without side reactions. Each saddle has a negative curvature in DFT, and was followed down on both sides. A lower path, or another reaction altogether, may exist. Any barrier between the gas and the path's start wasn't searched for in DFT. Beside those counts, a second search from 22 new starts, with another learned potential, offered DFT two further paths. The lowest product was sought from poses of the whole gas, and then by 605 relaxations in another learned potential, with the fragments set down at random sites or as in like cases' products. DFT relaxed 2 of the forms that those searches gave. The times that are listed leave out those searches' runs on the potentials.", "zero_point_terms": "They are harmonic, from the vibrations of 13 atoms at and around the reacting bonds, with all the others held.", "warnings": "The optimiser's points go through the program's interface for dynamics, which can warn of a trajectory's energy whenever the search jumps to an unrelated structure. A real change of electronic state at a given structure shows against its single point, and is then listed as a doubt."}, "known_errors": ["This sort of step hasn't been checked against measurements. Where 17 saddles from the same search were set against experiments, mostly for small molecules on silicon and metals, r²SCAN+rVV10's energy from the gas was off by 0.38 eV on average (70% of their mean size), and too low in 16.", "In a random 44 steps with a whole barrier, a harder search from another seed moved that by a mean 0.04 eV (3%), and lowered no highest saddle by over 0.05 eV, but in two it found only a barrier 0.3 or 0.5 eV (5 or 48%) higher. Of eight with a partial or stray path, it lowered one by 1.05 eV (75% of those barriers' mean). Of 11 with no barrier, it gave a saddle in one. ", "Energies are electronic ones, extrapolated to no smearing, with no zero-point, thermal or entropy terms and no spin–orbit coupling. They hold for this slab and coverage, and the slab's size wasn't varied for this case.", "The usual search tries only some starts, at nearby pairs of sites, so for a dissociation it can miss a much easier route, such as an attack from another side or by a farther atom."], "reacting_bonds": {"mechanism_searched": "One C–Cl bond parts. The halves were drawn towards open atoms of the surface, but are free to end anywhere, or to part further.", "site_and_mechanism": "with Cl drawn to Al and C to O", "bonds_to_break": ["Cl145–C141"], "pairs_that_the_search_drew_together": ["Al134–Cl145", "O118–C141"]}, "outcome": "One saddle was found on the path.", "values": [{"quantity": "barrier", "definition": "The energy of the saddle less that of the path's start.", "eV": {"r²SCAN+rVV10": 1.12, "HSE06-D3(BJ)": 1.27, "rev-vdW-DF2": 1.08, "RPBE": 1.26, "ωB97M-V": 1.32}, "agreement": "The slab's 4 methods with dispersion span 0.24 eV, or 21% of r²SCAN+rVV10's value.", "zero_point_term_to_add_eV": {"r²SCAN+rVV10": -0.02}}, {"quantity": "saddle's energy from the gas", "definition": "The energy of the saddle less that of the reactants apart. It's negative where the saddle lies below the gas's level.", "eV": {"r²SCAN+rVV10": 0.16, "HSE06-D3(BJ)": 0.27, "rev-vdW-DF2": 0.24, "RPBE": 0.91, "ωB97M-V": 0.39}, "agreement": "The slab's 4 methods with dispersion agree on the sign, and span 0.23 eV, or 144% of r²SCAN+rVV10's value. RPBE, without dispersion, has the same sign as r²SCAN+rVV10.", "zero_point_term_to_add_eV": {"r²SCAN+rVV10": 0.03}}, {"quantity": "reverse barrier", "definition": "The energy of the saddle less that of the path's end.", "eV": {"r²SCAN+rVV10": 2.04, "HSE06-D3(BJ)": 2.2, "rev-vdW-DF2": 1.91, "RPBE": 1.94, "ωB97M-V": 2.25}, "agreement": "The slab's 4 methods with dispersion span 0.34 eV, or 17% of r²SCAN+rVV10's value.", "zero_point_term_to_add_eV": {"r²SCAN+rVV10": -0.06}}, {"quantity": "adsorption energy", "definition": "The energy of the path's start less that of the reactants apart. It's negative where the gas binds, before it reacts. Only places near the reacting sites were searched.", "eV": {"r²SCAN+rVV10": -0.96, "HSE06-D3(BJ)": -1.0, "rev-vdW-DF2": -0.84, "RPBE": -0.34, "ωB97M-V": -0.93}, "agreement": "The slab's 4 methods with dispersion agree on the sign, and span 0.16 eV, or 17% of r²SCAN+rVV10's value. RPBE, without dispersion, has the same sign as r²SCAN+rVV10.", "zero_point_term_to_add_eV": {"r²SCAN+rVV10": 0.05}}, {"quantity": "reaction energy", "definition": "The energy of the path's end less that of the reactants apart. It's negative where the step releases energy. The product is the minimum in which this path ends, and may not be the lowest.", "eV": {"r²SCAN+rVV10": -1.88, "HSE06-D3(BJ)": -1.93, "rev-vdW-DF2": -1.67, "RPBE": -1.02, "ωB97M-V": -1.87}, "agreement": "The slab's 4 methods with dispersion agree on the sign, and span 0.26 eV, or 14% of r²SCAN+rVV10's value. RPBE, without dispersion, has the same sign as r²SCAN+rVV10.", "zero_point_term_to_add_eV": {"r²SCAN+rVV10": 0.09}}], "rate_constants": {"about": "log₁₀ of rates in s⁻¹ over one saddle at one site, by harmonic transition-state theory. Each takes its method's energies, and r²SCAN+rVV10's quantum vibrations of the atoms that the zero-point terms cover, with those under 50 cm⁻¹ raised to that. The spread is that of the methods with dispersion. It isn't the whole error, since tunnelling, other paths, anharmonic motion and the other atoms' entropy are left out. None is given where a barrier is too low for the theory, or from a molecule that the method binds by under 3kT. They haven't been checked against measurements, and aren't rates of growth or etching.", "tables": [{"of": "From the gas over the saddle. It's for a free site and an ideal gas at 1 Torr, and holds while adsorbed molecules mostly desorb again. None is given where they would mostly fill the site.", "rates": [{"celsius": 250, "log10_per_second": {"r²SCAN+rVV10": -0.9, "HSE06-D3(BJ)": -2.0, "rev-vdW-DF2": -1.7, "RPBE": -8.2, "ωB97M-V": -3.1}, "spread_in_decades": 2.2}, {"celsius": 600, "log10_per_second": {"r²SCAN+rVV10": 0.1, "HSE06-D3(BJ)": -0.5, "rev-vdW-DF2": -0.4, "RPBE": -4.2, "ωB97M-V": -1.2}, "spread_in_decades": 1.3}]}, {"of": "From the path's start over the saddle. The molecule can desorb instead, so this doesn't rank gases by how readily they react.", "rates": [{"celsius": 25, "log10_per_second": {"r²SCAN+rVV10": -6.8, "HSE06-D3(BJ)": -9.4, "rev-vdW-DF2": -6.2, "RPBE": -9.1, "ωB97M-V": -10.2}, "spread_in_decades": 4.0}, {"celsius": 250, "log10_per_second": {"r²SCAN+rVV10": 1.2, "HSE06-D3(BJ)": -0.3, "rev-vdW-DF2": 1.5, "RPBE": -0.1, "ωB97M-V": -0.7}, "spread_in_decades": 2.2}, {"celsius": 600, "log10_per_second": {"r²SCAN+rVV10": 5.5, "HSE06-D3(BJ)": 4.6, "rev-vdW-DF2": 5.7, "RPBE": 4.7, "ωB97M-V": 4.3}, "spread_in_decades": 1.4}]}, {"of": "Backwards from the path's end over the saddle.", "rates": [{"celsius": 25, "log10_per_second": {"r²SCAN+rVV10": -21.2, "HSE06-D3(BJ)": -23.9, "rev-vdW-DF2": -18.9, "RPBE": -19.4, "ωB97M-V": -24.7}, "spread_in_decades": 5.8}, {"celsius": 250, "log10_per_second": {"r²SCAN+rVV10": -6.6, "HSE06-D3(BJ)": -8.2, "rev-vdW-DF2": -5.3, "RPBE": -5.6, "ωB97M-V": -8.6}, "spread_in_decades": 3.3}, {"celsius": 600, "log10_per_second": {"r²SCAN+rVV10": 1.2, "HSE06-D3(BJ)": 0.2, "rev-vdW-DF2": 1.9, "RPBE": 1.8, "ωB97M-V": 0.0}, "spread_in_decades": 1.9}]}]}, "notes": ["A separate search over sites and conformers found no product of this equation alone that lies more than 0.05 eV below this path's."], "states": {"about": "All of these are r²SCAN+rVV10's, unless a key names another method. An atom's number is its place in the cell, and a bonded neighbour is any atom within about 1.3 times the sum of the covalent radii, which at a saddle can be a mere contact. Energies count from the surface before the step, with any arriving gas far away. An imaginary wavenumber is from DFT's curvature along a direction that the optimiser's model gave, so its size is a lower limit. Stiff vibrations are the harmonic ones above 1300 cm⁻¹, of the atoms around the reacting bonds alone. A slab's gap and edges are those of the whole thin slab at its k-points, surface states and underside included, so they aren't the material's own. Where a molecule has no bound empty level, its LUMO is a state of its box. The dipole is the whole cell's, and is positive where its positive end is on top.", "in_order": [{"state": "the surface before the step", "is": "a minimum", "bonded_neighbours_Å": {"O118": "Al139 1.69, Al107 1.80, Al104 1.89", "Al134": "O113 1.69, O121 1.69, O132 1.69"}, "bader_charges_e": {"O118": -1.71, "Al134": 2.55}, "gap_eV": {"r²SCAN+rVV10": 5.37, "HSE06-D3(BJ)": 6.18}, "band_edges_from_the_vacuum_eV": {"r²SCAN+rVV10": {"highest_filled": -6.65, "lowest_empty": -1.28}, "HSE06-D3(BJ)": {"highest_filled": -7.37, "lowest_empty": -1.19}}, "dipole_e_Å": 0.01}, {"state": "the arriving gas", "is": "a molecule of CH₃Cl", "lengths_Å": {"Cl145–C141": 1.78}, "stiff_vibrations_per_cm": [1375, 1478, 1479, 3071, 3168, 3169], "bonded_neighbours_Å": {"C141": "H144 1.09, H143 1.09, H142 1.09, Cl145 1.78", "Cl145": "C141 1.78"}, "bader_charges_e": {"C141": 0.17, "Cl145": -0.3}, "homo_lumo_gap_eV": {"r²SCAN+rVV10": 7.02, "HSE06-D3(BJ)": 7.53}}, {"state": "the path's start", "is": "a minimum", "energy_eV": -0.96, "lengths_Å": {"Cl145–C141": 1.81, "Al134–Cl145": 2.37, "O118–C141": 3.15}, "stiff_vibrations_per_cm": [1376, 1455, 1466, 3070, 3182, 3198], "bonded_neighbours_Å": {"O118": "Al139 1.69, Al107 1.80, Al104 1.89", "Al134": "O113 1.70, O121 1.71, O132 1.71, Cl145 2.37", "C141": "H144 1.08, H142 1.08, H143 1.09, Cl145 1.81", "Cl145": "C141 1.81, Al134 2.37"}, "bader_charges_e": {"O118": -1.72, "Al134": 2.56, "C141": 0.11, "Cl145": -0.38, "sum over the atoms from the gas": 0.01}, "gap_eV": {"r²SCAN+rVV10": 4.91, "HSE06-D3(BJ)": 5.99}, "dipole_e_Å": 0.37}, {"state": "the saddle", "is": "a saddle", "energy_eV": 0.16, "lengths_Å": {"Cl145–C141": 2.37, "Al134–Cl145": 2.27, "O118–C141": 2.15}, "imaginary_wavenumber_per_cm": 480, "stiff_vibrations_per_cm": [1428, 1442, 3102, 3283, 3388], "bonded_neighbours_Å": {"O118": "Al139 1.74, Al107 1.82, Al104 1.92", "Al134": "O113 1.71, O121 1.74, O132 1.75, Cl145 2.27", "C141": "H143 1.07, H142 1.07, H144 1.09", "Cl145": "Al134 2.27"}, "bader_charges_e": {"O118": -1.58, "Al134": 2.56, "C141": 0.07, "Cl145": -0.65, "sum over the atoms from the gas": -0.15}, "gap_eV": {"r²SCAN+rVV10": 3.62, "HSE06-D3(BJ)": 4.78}, "dipole_e_Å": -0.19, "other_bonds_since_the_reactants": "O83–Al139, O90–Al139 and O98–Al139 formed"}, {"state": "the path's end", "is": "a minimum", "energy_eV": -1.88, "lengths_Å": {"Cl145–C141": 3.49, "Al134–Cl145": 2.14, "O118–C141": 1.46}, "stiff_vibrations_per_cm": [1458, 1486, 1509, 3065, 3152, 3195], "bonded_neighbours_Å": {"O118": "C141 1.46, Al139 1.82, Al107 1.89, Al104 2.03", "Al134": "O113 1.74, O121 1.76, O132 1.77, Cl145 2.14", "C141": "H143 1.08, H142 1.09, H144 1.09, O118 1.46", "Cl145": "Al134 2.14"}, "bader_charges_e": {"O118": -1.5, "Al134": 2.56, "C141": 0.45, "Cl145": -0.86, "sum over the atoms from the gas": -0.25}, "gap_eV": {"r²SCAN+rVV10": 4.85, "HSE06-D3(BJ)": 5.64}, "dipole_e_Å": -0.62, "other_bonds_since_the_reactants": "O83–Al139, O90–Al139 and O98–Al139 formed"}]}, "structures": {"about": "Positions in Å of the reacting groups and the atoms that hold them, with the vacuum along +z. The minima and saddles are r²SCAN+rVV10's. The slab is periodic in its plane, so two bonded atoms may be printed a cell apart.", "the path's start": "Al104 -1.77 2.08 11.47; Al107 -0.88 4.65 11.76; O113 2.46 2.01 12.61; O118 -2.02 3.56 12.63; O121 0.63 4.22 12.61; O132 -0.38 1.55 12.60; Al134 0.91 2.59 13.02; Al139 -3.60 4.15 12.64; C141 -0.98 2.86 15.52; H142 -1.10 3.91 15.28; H143 -1.47 2.23 14.78; H144 -1.25 2.62 16.54; Cl145 0.80 2.50 15.38", "the saddle": "Al104 -1.75 2.07 11.47; Al107 -0.86 4.65 11.75; O113 2.45 2.01 12.61; O118 -2.08 3.59 12.60; O121 0.63 4.19 12.61; O132 -0.35 1.57 12.59; Al134 0.94 2.58 13.19; Al139 -3.65 4.18 12.18; C141 -1.38 3.30 14.62; H142 -0.80 4.13 14.29; H143 -1.37 2.33 14.18; H144 -2.10 3.49 15.41; Cl145 0.72 2.59 15.45", "the path's end": "Al104 -1.73 2.03 11.45; Al107 -0.83 4.67 11.76; O113 2.43 2.01 12.56; O118 -2.09 3.61 12.67; O121 0.63 4.19 12.61; O132 -0.36 1.60 12.59; Al134 0.94 2.58 13.26; Al139 -3.68 4.20 12.00; C141 -2.10 3.50 14.13; H142 -1.49 4.30 14.54; H143 -1.70 2.53 14.40; H144 -3.13 3.60 14.47; Cl145 1.00 2.54 15.40"}, "run_times": ["search for the step's paths with the learned potential PET-MAD and D3(BJ) (145 atoms): 1,486 s on 16 vCPUs (AMD EPYC).", "starts for a second search with the learned potential PET-MAD and D3(BJ) (145 atoms): 629 s on 8 vCPUs (AMD EPYC).", "searches for saddles and their ends with a learned potential, and not DFT (145 atoms): 22 s on one shared H100.", "single points on a second search's paths with the learned potential PET-MAD and D3(BJ) (145 atoms): 96 s on 4 vCPUs (AMD EPYC).", "r²SCAN+rVV10 relaxation, with the learned potential PET-MAD choosing the steps, 5 runs (140 to 145 atoms): 32 to 238 s each on 16 vCPUs (AMD EPYC, AMD EPYC 9755, Intel Xeon).", "r²SCAN+rVV10 single point, with a search for lower electronic states, 8 runs (140 to 145 atoms): 46 to 112 s each on 16 vCPUs (AMD EPYC, AMD EPYC 9755, Intel Xeon, Intel Xeon 6975P-C).", "r²SCAN+rVV10 relaxation of a molecule in the DFT code, with the learned potential PET-MAD choosing the steps (5 atoms): 13 s on 8 vCPUs (AMD EPYC).", "r²SCAN+rVV10 single point of a molecule in the DFT code, with a search for lower electronic states (5 atoms): 18 s on 8 vCPUs (AMD EPYC).", "r²SCAN+rVV10 search for saddles and their ends in the DFT code, with the learned potential PET-MAD choosing the steps (145 atoms): 847 s on 16 vCPUs (AMD EPYC).", "rev-vdW-DF2 single point of a molecule in the DFT code, with a search for lower electronic states (5 atoms): 14 s on 8 vCPUs (AMD EPYC).", "RPBE single point of a molecule in the DFT code, with a search for lower electronic states (5 atoms): 7 s on 8 vCPUs (AMD EPYC).", "HSE06-D3(BJ) single point of a molecule in the DFT code, with a search for lower electronic states (5 atoms): 18 s on 8 vCPUs (AMD EPYC).", "ωB97M-V single point of a molecule in the DFT code, with a search for lower electronic states (5 atoms): 40 s on 8 vCPUs (AMD EPYC).", "rev-vdW-DF2 single point, with a search for lower electronic states (140 atoms): 29 s on 16 vCPUs (AMD EPYC).", "RPBE single point, with a search for lower electronic states (140 atoms): 24 s on 16 vCPUs (AMD EPYC).", "HSE06-D3(BJ) single point, with a search for lower electronic states (140 atoms): 16 s on one H200.", "ωB97M-V single point, with a search for lower electronic states (140 atoms): 21 s on one H200.", "rev-vdW-DF2 single points on 3 structures in the DFT code, with a search for lower electronic states (145 atoms): 206 s on 16 vCPUs (Intel Xeon).", "RPBE single points on 3 structures in the DFT code, with a search for lower electronic states (145 atoms): 84 s on 16 vCPUs (AMD EPYC).", "HSE06-D3(BJ) single points on 3 structures in the DFT code, with a search for lower electronic states (145 atoms): 49 s on one H200.", "ωB97M-V single points on 3 structures in the DFT code, with a search for lower electronic states (145 atoms): 71 s on one H200.", "r²SCAN+rVV10 force constants by finite differences in the DFT code, 4 runs (140 to 145 atoms): 445 to 723 s each on 16 vCPUs (AMD EPYC, Intel Xeon).", "r²SCAN+rVV10 force constants by finite differences in the DFT code (5 atoms): 79 s on 8 vCPUs (AMD EPYC)."]}